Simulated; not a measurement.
{"material": "amorphous Sc₀.₉Ca₀.₁O₁.₄₅ on GaN", "family": "amorphous insulators on GaN and silicon carbide", "design": {"channel": "GaN", "host": "Sc", "guest": "Ca", "share": 0.1, "nitrogen": 0}, "what": "one cell of amorphous Sc₀.₉Ca₀.₁O₁.₄₅", "formula": "Ca4Sc40O64", "method": "Quenched from the melt with the learned potential PET-MAD, which also gave the vibrations, and relaxed with its cell in r²SCAN (our DFT code). The gap with vibrations is from one snapshot, so its difference from the gap at rest is noisy. A gap is at Γ. It passes over one filled level for every 20 anions, and up to as many empty ones that are spread over fewer than ten atoms. The number of empty levels that are passed over is 0 in r²SCAN, 0 in HSE06, and in dielectric-dependent PBE0 0 at rest and 1 in the snapshot. So those four gaps may not all end on the same level. With no empty level passed over in each, and the same filled ones, the gaps would be 4.43, 5.65, 6.32 and 5.92 eV. Our DFT code is version 0.2.0, and VASP is version 6.6.1, in our patched build r10. PET-MAD gives forces in two ways, as the gradient of its energy and by a quicker direct prediction, which needn't agree with it. This cell was quenched with the gradient, and the glasses in the method's own check against measurements with the direct forces. The optical permittivity is from r²SCAN in VASP.", "check_against_measurements": {"summary": "Barriers for holes were compared with 18 photoemission values from three groups, mostly of simple oxides on GaN. A change of insulator within one group's values was 0.63 eV off, against 1.03 eV for predicting no change, but among the metal oxides alone it was hardly better than predicting no change. Barriers for electrons failed the same check (1.6 eV off, no better than no change), and oxynitrides, the interface's own dipole and the other properties are unchecked.", "properties": {"barrier for holes": {"bar": "missed, with an error in a change of 0.63 eV, where 0.5 was allowed and predicting no change gives 1.03", "least_change_taken_as_resolved": "0.65 eV"}}, "failed": {"barrier for electrons": "an error in a change of 1.63 eV, against a bar of 0.50 and 1.60 for predicting no change"}}, "known_limit": "Against 12 measured cases on GaN and SiC, ten of this method's conduction edges were within about 0.8 eV, as often high as low. MgO's was about 3 eV too low, and that of an oxide of Al and Ti 1.5 eV too high. So a change in the barrier for electrons between insulators was no better than predicting none.", "caveats": ["By our own rule, a cell is partly crystallised if its cations' strongest Bragg peak is over half a perfect crystal's. Glassy ones have 0.15 to 0.4 of it, and some lie between.", "The hybrid's gaps of these glasses can miss those of real films by about 2 eV either way. Silica's is 9.9 eV against a measured 8.9 (Afanas'ev and Stesmans, 2000), and MgO's barriers on GaN are 2.3 eV for holes and 0.1 for electrons, against a measured 1.2 and 2.8 (Supardan and colleagues, 2019)."], "quench_ps": 13.8, "partly_crystallised": false, "density_g_cm3": 3.66, "optical_permittivity_zz": 4.153, "gap_ev": {"r2scan": 4.426, "hse06": 5.651, "dielectric_dependent_pbe0": 6.325, "dielectric_dependent_pbe0_with_vibrations": 6.046}, "cations": {"Ca": {"anions_around": 7.0, "median_bond_angstrom": 2.447}, "Sc": {"anions_around": 5.85, "median_bond_angstrom": 2.105}}, "largest_force_left_ev_angstrom": 0.031, "structure_from_learned_potential": {"lattice_angstrom": [[11.084, 0.0, 0.0], [0.0, 11.084, 0.0], [0.0, 0.0, 11.084]], "sites_fractional": [["O", 0.8563, 0.9104, 0.4677], ["O", 0.5114, 0.1972, 0.2626], ["O", 0.1034, 0.5799, 0.0506], ["Sc", 0.0209, 0.2356, 0.5706], ["O", 0.5611, 0.6519, 0.066], ["O", 0.5952, 0.9376, 0.4574], ["Sc", 0.2835, 0.4244, 0.4964], ["Sc", 0.0089, 0.9041, 0.3522], ["Sc", 0.7252, 0.845, 0.3453], ["O", 0.3892, 0.1407, 0.5457], ["Sc", 0.5067, 0.4241, 0.0601], ["O", 0.7932, 0.3304, 0.7517], ["O", 0.6143, 0.2296, 0.4999], ["Sc", 0.6389, 0.1307, 0.1385], ["Sc", 0.1119, 0.7052, 0.9156], ["O", 0.7758, 0.6829, 0.4236], ["Sc", 0.6587, 0.4382, 0.8314], ["Sc", 0.1, 0.3639, 0.3207], ["O", 0.6965, 0.9727, 0.1976], ["O", 0.5203, 0.7061, 0.8045], ["Sc", 0.486, 0.2948, 0.6136], ["Sc", 0.2193, 0.0761, 0.4596], ["Sc", 0.8672, 0.9179, 0.0919], ["O", 0.2419, 0.4851, 0.3316], ["O", 0.9595, 0.8794, 0.6974], ["O", 0.2119, 0.2812, 0.1811], ["Sc", 0.893, 0.1715, 0.3323], ["O", 0.5358, 0.4754, 0.2335], ["O", 0.7276, 0.7513, 0.6568], ["O", 0.9385, 0.3503, 0.4451], ["Ca", 0.1843, 0.8027, 0.6227], ["O", 0.6995, 0.9858, 0.7465], ["O", 0.0276, 0.5464, 0.3076], ["O", 0.5614, 0.777, 0.2739], ["Sc", 0.8646, 0.1875, 0.8716], ["O", 0.8763, 0.8059, 0.2372], ["Sc", 0.4535, 0.8185, 0.4404], ["O", 0.7108, 0.4484, 0.4313], ["O", 0.3873, 0.8814, 0.6009], ["Ca", 0.8219, 0.7965, 0.8335], ["O", 0.8371, 0.1669, 0.5231], ["O", 0.3358, 0.7287, 0.3295], ["O", 0.9493, 0.0334, 0.215], ["Sc", 0.3534, 0.0428, 0.6978], ["Sc", 0.9861, 0.6666, 0.1613], ["Sc", 0.8909, 0.7499, 0.5654], ["Ca", 0.4252, 0.573, 0.6843], ["O", 0.7785, 0.5754, 0.8584], ["O", 0.6053, 0.4468, 0.6539], ["O", 0.329, 0.3777, 0.6863], ["Sc", 0.3485, 0.2819, 0.8627], ["O", 0.0435, 0.7384, 0.4778], ["Sc", 0.211, 0.4408, 0.0723], ["Sc", 0.5588, 0.833, 0.6913], ["O", 0.1778, 0.2772, 0.4676], ["O", 0.4931, 0.1935, 0.7722], ["O", 0.4814, 0.4629, 0.881], ["Sc", 0.8371, 0.3632, 0.1147], ["O", 0.3656, 0.024, 0.3227], ["O", 0.9557, 0.7683, 0.0028], ["O", 0.2403, 0.0237, 0.1098], ["O", 0.4178, 0.2692, 0.0342], ["Sc", 0.7607, 0.327, 0.5617], ["Sc", 0.5839, 0.3507, 0.3467], ["O", 0.6841, 0.4209, 0.0168], ["O", 0.4513, 0.3977, 0.4652], ["O", 0.1853, 0.9108, 0.4021], ["O", 0.5206, 0.6906, 0.5437], ["O", 0.8388, 0.5449, 0.16], ["Sc", 0.1699, 0.6496, 0.3768], ["O", 0.9568, 0.1277, 0.7175], ["Sc", 0.451, 0.6297, 0.2213], ["Sc", 0.1811, 0.4861, 0.7515], ["O", 0.7205, 0.8198, 0.0088], ["O", 0.1853, 0.8701, 0.8619], ["Sc", 0.5863, 0.068, 0.8662], ["O", 0.207, 0.3835, 0.9055], ["O", 0.8606, 0.547, 0.5896], ["O", 0.2724, 0.6287, 0.8349], ["Sc", 0.6737, 0.599, 0.5551], ["Sc", 0.073, 0.0045, 0.7952], ["O", 0.3582, 0.5398, 0.0844], ["O", 0.0477, 0.3797, 0.6859], ["Sc", 0.352, 0.16, 0.1702], ["O", 0.1814, 0.0255, 0.6355], ["Sc", 0.8369, 0.0143, 0.6228], ["O", 0.9738, 0.2877, 0.2173], ["O", 0.039, 0.0974, 0.426], ["O", 0.0376, 0.6155, 0.7798], ["O", 0.9577, 0.0342, 0.9441], ["O", 0.3763, 0.8076, 0.0674], ["Sc", 0.8728, 0.5242, 0.395], ["Sc", 0.3241, 0.9567, 0.958], ["Sc", 0.5116, 0.0913, 0.4195], ["Sc", 0.5688, 0.8543, 0.103], ["O", 0.741, 0.2531, 0.2353], ["Ca", 0.0648, 0.1537, 0.085], ["O", 0.1163, 0.7768, 0.2321], ["Sc", 0.9145, 0.4868, 0.7494], ["O", 0.7129, 0.1496, 0.9717], ["O", 0.237, 0.5871, 0.5693], ["O", 0.5032, 0.0271, 0.0459], ["Sc", 0.7333, 0.6193, 0.0325], ["Sc", 0.4161, 0.6568, 0.9422], ["O", 0.2647, 0.1107, 0.8548], ["Sc", 0.2653, 0.8802, 0.233], ["O", 0.937, 0.3018, 0.9786], ["O", 0.4575, 0.9466, 0.8197]]}, "structure_after_r2scan": {"lattice_angstrom": [[11.427, 0.132, 0.053], [0.132, 10.791, 0.119], [0.053, 0.119, 10.976]], "sites_fractional": [["O", 0.8566, 0.9081, 0.4647], ["O", 0.5114, 0.2006, 0.2648], ["O", 0.1118, 0.5782, 0.0566], ["Sc", 0.0168, 0.2321, 0.5716], ["O", 0.56, 0.6544, 0.0559], ["O", 0.5964, 0.9366, 0.4642], ["Sc", 0.2848, 0.4163, 0.4918], ["Sc", 0.0097, 0.9044, 0.3533], ["Sc", 0.7282, 0.8458, 0.3472], ["O", 0.387, 0.1468, 0.5495], ["Sc", 0.5077, 0.4291, 0.0618], ["O", 0.7866, 0.329, 0.7546], ["O", 0.6121, 0.2276, 0.5031], ["Sc", 0.6395, 0.1334, 0.1417], ["Sc", 0.113, 0.7013, 0.9153], ["O", 0.7838, 0.6784, 0.421], ["Sc", 0.6563, 0.448, 0.8304], ["Sc", 0.0954, 0.3625, 0.3213], ["O", 0.6991, 0.9716, 0.1986], ["O", 0.5263, 0.698, 0.7924], ["Sc", 0.4899, 0.2976, 0.6176], ["Sc", 0.217, 0.0775, 0.4627], ["Sc", 0.8672, 0.9209, 0.091], ["O", 0.2373, 0.4789, 0.3249], ["O", 0.9568, 0.8707, 0.7002], ["O", 0.2079, 0.2735, 0.1883], ["Sc", 0.8916, 0.174, 0.3335], ["O", 0.5347, 0.4828, 0.2334], ["O", 0.7311, 0.7578, 0.6498], ["O", 0.9363, 0.3481, 0.4412], ["Ca", 0.1891, 0.7996, 0.6182], ["O", 0.6994, 0.9856, 0.7486], ["O", 0.0263, 0.5493, 0.3133], ["O", 0.5628, 0.7786, 0.273], ["Sc", 0.8583, 0.1832, 0.8695], ["O", 0.8802, 0.8046, 0.2375], ["Sc", 0.454, 0.8225, 0.4333], ["O", 0.7086, 0.4486, 0.4305], ["O", 0.3846, 0.881, 0.5978], ["Ca", 0.8181, 0.7903, 0.8337], ["O", 0.8325, 0.1651, 0.5208], ["O", 0.3359, 0.7274, 0.3315], ["O", 0.948, 0.0358, 0.2137], ["Sc", 0.3485, 0.0411, 0.6992], ["Sc", 0.9904, 0.6675, 0.1611], ["Sc", 0.8962, 0.7343, 0.5659], ["Ca", 0.4224, 0.5765, 0.6696], ["O", 0.7798, 0.5776, 0.8652], ["O", 0.6047, 0.4479, 0.6529], ["O", 0.3307, 0.3792, 0.6859], ["Sc", 0.3554, 0.2901, 0.865], ["O", 0.0463, 0.7425, 0.4803], ["Sc", 0.2256, 0.4375, 0.0797], ["Sc", 0.563, 0.8361, 0.6821], ["O", 0.1731, 0.2748, 0.4714], ["O", 0.5029, 0.203, 0.7797], ["O", 0.4814, 0.4648, 0.8801], ["Sc", 0.8352, 0.3593, 0.1088], ["O", 0.3719, 0.0155, 0.3281], ["O", 0.959, 0.7697, 0.0002], ["O", 0.2434, 0.0267, 0.1111], ["O", 0.4049, 0.2839, 0.0448], ["Sc", 0.7582, 0.3276, 0.5659], ["Sc", 0.5831, 0.3548, 0.3498], ["O", 0.6812, 0.4216, 0.0192], ["O", 0.4514, 0.4054, 0.4662], ["O", 0.1842, 0.9121, 0.4021], ["O", 0.528, 0.6942, 0.5382], ["O", 0.8385, 0.5411, 0.169], ["Sc", 0.1685, 0.6475, 0.3769], ["O", 0.9479, 0.1214, 0.7145], ["Sc", 0.4471, 0.6404, 0.2129], ["Sc", 0.1794, 0.4831, 0.748], ["O", 0.7234, 0.8181, 0.0126], ["O", 0.1857, 0.8741, 0.8685], ["Sc", 0.5864, 0.0664, 0.8684], ["O", 0.2105, 0.3872, 0.9082], ["O", 0.8544, 0.5381, 0.6018], ["O", 0.2727, 0.6346, 0.8223], ["Sc", 0.6786, 0.6006, 0.5551], ["Sc", 0.0583, 0.9916, 0.7923], ["O", 0.3612, 0.547, 0.0801], ["O", 0.0488, 0.3718, 0.6901], ["Sc", 0.3542, 0.1585, 0.1742], ["O", 0.1783, 0.0273, 0.6406], ["Sc", 0.8307, 0.0066, 0.62], ["O", 0.9717, 0.2934, 0.212], ["O", 0.038, 0.0975, 0.4264], ["O", 0.0369, 0.6078, 0.7838], ["O", 0.9575, 0.0343, 0.9463], ["O", 0.3821, 0.8083, 0.0723], ["Sc", 0.862, 0.5166, 0.3685], ["Sc", 0.323, 0.9587, 0.9581], ["Sc", 0.5094, 0.0934, 0.425], ["Sc", 0.5707, 0.8563, 0.1021], ["O", 0.742, 0.2526, 0.2366], ["Ca", 0.0668, 0.1558, 0.083], ["O", 0.1166, 0.7784, 0.2317], ["Sc", 0.9166, 0.474, 0.7632], ["O", 0.7141, 0.145, 0.9741], ["O", 0.2346, 0.5845, 0.56], ["O", 0.5048, 0.0342, 0.0499], ["Sc", 0.7296, 0.6187, 0.0389], ["Sc", 0.417, 0.6585, 0.9297], ["O", 0.2822, 0.1179, 0.8585], ["Sc", 0.2631, 0.88, 0.2346], ["O", 0.9293, 0.3103, 0.9636], ["O", 0.4608, 0.9444, 0.8196]]}, "run_times": ["r²SCAN and HSE06 on the channel's crystal in our DFT code (4 atoms): 11 s on 16 vCPUs (Intel Xeon).", "melt and quench of the insulator on the channel with PET-MAD, 10 runs (292 atoms): 872 to 2,027 s each on 16 vCPUs (AMD EPYC, Intel Xeon).", "r²SCAN relaxation of the stack in our DFT code, 10 runs (382 atoms): 420 to 1,007 s each on 16 vCPUs (Intel Xeon).", "melt, quench and vibrations of the glass with PET-MAD, on its energy's gradient, 6 runs (108 atoms): 3,145 to 6,518 s each on 4 vCPUs (AMD EPYC).", "r²SCAN relaxation of the glass in our DFT code, 6 runs (108 atoms): 77 to 202 s each on 16 vCPUs (AMD EPYC, Intel Xeon).", "levels of the glass in our DFT code, once with HSE06 and twice with dielectric-dependent PBE0, 6 runs (108 atoms): 229 to 616 s each on 16 vCPUs (AMD EPYC)."]}